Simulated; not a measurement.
{"formula": "Ba3Sr3Sb4As2", "space_group": "P-62m", "property": "electric field gradients and quadrupole couplings", "method": {"name": "r²SCAN+rVV10", "program": "dft", "known_error": "In our tests on 74 crystals, 83 quadrupole couplings of various elements lay typically 10% from the measured ones, and within 25% four times in five, though small ones can be far off."}, "notes": ["The gradients are for atoms at rest. Vzz is the tensor's principal value of largest size. A coupling is the size of eQVzz/h, for the isotope's tabulated quadrupole moment Q (Stone, IAEA, INDC(NDS)-0833, 2021).", "Spin–orbit coupling is left out, which can move the gradients at and beside Sb. In our tests it moved some heavy elements' by next to nothing, and Bi's in Bi₂Se₃ by over half.", "The remaining notes are on the crystal's structure and ground state.", "With spin–orbit coupling a gap in r²SCAN+rVV10 is usually too narrow, so it needn't be nearer the real one than the gap without."], "caution": "Some of these results are doubtful; see the notes after them.", "values": {"sites": {"Ba": {"Vzz_1e21_V_per_m2": -3.81, "asymmetry": 0.35, "isotope": "137Ba", "quadrupole_coupling_size_MHz": 21.7, "highest_NQR_line_MHz": 11.1}, "Sr": {"Vzz_1e21_V_per_m2": -1.48, "asymmetry": 0.88, "isotope": "87Sr", "quadrupole_coupling_size_MHz": 10.9, "highest_NQR_line_MHz": 1.7}, "Sb": {"Vzz_1e21_V_per_m2": 48.7, "asymmetry": 0.0, "isotope": "121Sb", "quadrupole_coupling_size_MHz": 640, "highest_NQR_line_MHz": 192}, "As": {"Vzz_1e21_V_per_m2": 29.3, "asymmetry": 0.0, "Vzz_axis": "along c (towards a neighbouring As)", "isotope": "75As", "quadrupole_coupling_size_MHz": 221, "highest_NQR_line_MHz": 110}}}, "structure": {"cell": {"a": 8.854, "c": 6.619}, "sites": [["Ba", "3f", 0.298, 0, 0], ["Sr", "3g", 0.6628, 0, 0.5], ["Sb", "4h", "1/3", "2/3", 0.2247], ["As", "2e", 0, 0, 0.3119]], "relaxed_in": "r²SCAN+rVV10", "starting_structure": "a calculated one from the Open Quantum Materials Database"}, "ground_state": {"method": "r²SCAN+rVV10", "program": "dft", "energy_above_hull_meV_per_atom": 30, "magnetic_order": "none"}, "notes_on_the_results": {"notes": ["By Löwdin's projections, As's p orbital along the axis of Vzz holds 0.95 electrons, and the two across it 1.46 each on average. These counts move charge from anions to cations, so they compare only between sites with like neighbours, and to about 0.03 electron. In our tests such counts followed large changes of a gradient, but not always those of about 10%.", "Where the asymmetry is near 1, Vzz's sign and axis say little.", "The remaining notes are on the crystal's structure and ground state.", "In r²SCAN+rVV10, a gap as narrow as this crystal's is often half the real one, or less."]}, "run_times": {"this_property": ["r²SCAN+rVV10 single point with electric field gradients (12 atoms, 150 k-points): 38 s on 4 vCPUs (AMD EPYC).", "r²SCAN+rVV10 single point (12 atoms, 150 k-points): 68 s on 4 vCPUs (AMD EPYC).", "Together these used 7.1 vCPU-minutes."]}}